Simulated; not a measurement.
{"formula": "CrIrO4", "space_group": "Cmmm", "property": "magnetic ordering temperature, exchange couplings and magnons", "method": {"name": "r²SCAN linear response, with a classical Monte Carlo", "program": "The DFT code and UppASD 6.0.2"}, "notes": ["These values belong to the calculated collinear order, which may well not be the real one, and another order would have others.", "The spins are turned slightly, with all the electrons free to relax, and the energy is mapped on E = −Σ J e·e over pairs of unit vectors, so a positive J favours parallel spins.", "The response leaves out the U with which the crystal was relaxed.", "The Curie–Weiss temperature is much rougher than an ordering temperature, and can have the wrong sign where couplings compete.", "A coupling's neighbours are the number of such pairs that an atom of its first site has, on average.", "The values leave out spin–orbit coupling.", "The remaining notes are on the crystal's structure and ground state.", "The magnetic orders were compared without spin–orbit coupling, which is strong on Ir, and can change which is lowest.", "r²SCAN+U can choose the wrong magnetic order, or give one to a crystal that really has none."], "caution": "Some of these results are doubtful; see the notes after them.", "values": {"curie_temperature_K": 253, "mean_field_temperature_K": 337, "curie_weiss_temperature_K": 337, "model_keeps_the_order": true, "magnon_bandwidth_meV": 255, "spin_wave_stiffness_meV_Å2": 487, "exchange_stiffness_pJ_per_m": 4.6, "mean_spins_with_what_they_induce_μB": {"Cr": 1.45}, "chief_couplings": [{"pair": "Cr–Cr", "distance_Å": 3.07, "neighbours": 2, "J_meV": 20.9}, {"pair": "Cr–Cr", "distance_Å": 4.47, "neighbours": 4, "J_meV": 1.3}, {"pair": "Cr–Cr", "distance_Å": 6.14, "neighbours": 2, "J_meV": -5.6}, {"pair": "Cr–Cr", "distance_Å": 6.29, "neighbours": 2, "J_meV": 4.7}, {"pair": "Cr–Cr", "distance_Å": 6.35, "neighbours": 2, "J_meV": 2.7}, {"pair": "Cr–Cr", "distance_Å": 7.0, "neighbours": 4, "J_meV": 5.4}, {"pair": "Cr–Cr", "distance_Å": 7.05, "neighbours": 4, "J_meV": 4.9}]}, "structure": {"cell": {"a": 6.291, "b": 6.351, "c": 3.068}, "sites": [["Cr", "2a", 0, 0, 0], ["Ir", "2c", 0.5, 0, 0.5], ["O", "4h", 0.1936, 0, 0.5], ["O", "4i", 0, 0.3057, 0]], "relaxed_in": "r²SCAN+U (U = 1 eV on Cr)", "starting_structure": "a calculated one from the Materials Project"}, "ground_state": {"method": "r²SCAN+U", "program": "dft", "energy_above_hull_meV_per_atom": 0, "magnetic_order": "ferrimagnetic", "kind_of_order_is_decided_in_this_method": false}, "notes_on_the_results": {"notes": ["An oxide or a halide without a gap is often a false metal, whose couplings can be far from the real crystal's.", "In this calculation it is a metal. The moment on Ir (0.56 μB) counts as induced, and not as a spin. Induced moments are by Hirshfeld's partitioning.", "All of one atom's couplings add up to: Cr +87.1 meV. The model fades them out between 12 and 24 Å, and each sum is of the faded ones, though the chief couplings are given whole.", "In the model this order is stable against every small turn, so no spiral, canting or other order lies lower.", "The magnons are from linear spin-wave theory without anisotropy. Their stiffness is the geometric mean of three principal values that run from 230 to 1100 meV Å². The higher magnons would be broadened by the electrons' spin flips.", "The response is on a k-mesh of 1,458 points, with a smearing of 0.1 eV.", "A metal's distant couplings converge slowly. In our test on 142 metals of up to 16 atoms, by the force theorem, a k-mesh 1.5 times as fine, with the couplings faded out by 36 Å, changed the mean-field temperature by a median 1%. It changed those stiffnesses and magnon speeds that we would give as values by a median 3%, and one in ten by over 14%, and it reversed the order's stability against small turns in 9 of the metals.", "The remaining notes are on the crystal's structure and ground state.", "The magnetic order is undecided, since the lowest states are too close to rank with confidence.", "The crystal comes out as a metal with its U, which suits insulators: a U favours moments, and an order of charges or orbitals that would open a gap can be missed."]}, "run_times": {"this_property": ["r²SCAN single point (6 atoms, 216 k-points, spin-polarised, light settings): 8 s on 4 vCPUs (AMD EPYC).", "r²SCAN single point with exchange couplings (6 atoms, 1,458 k-points, spin-polarised): 6.2 min on 4 vCPUs (Intel Xeon).", "UppASD, classical Heisenberg Monte Carlo temperature scan with the model's ground state and spin waves (1 spin and 473 couplings per cell, supercells of some thousands of spins): 8.1 min on 2 vCPUs (AMD EPYC).", "Together these used 42 vCPU-minutes."]}}